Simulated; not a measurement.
{"formula": "Ti2PtAuAl2", "space_group": "P-6m2", "property": "relaxed structure and formation energy", "method": {"name": "r²SCAN", "program": "our DFT code", "known_error": "On alloys and other crystals with few anions or none in our tests, it missed measured formation enthalpies by 0.05 eV per atom and volumes by 1.5% on average. Its competing phases and elements may have used any of our builds. Put on one zero, their energies agreed within 0.13 meV per atom in nine of ten, but about one magnetic run in fifty ended in another state."}, "notes": ["A learned potential took the relaxation's first steps, and DFT finished it. No distortion of lower symmetry was looked for, except any that an order of spins or orbitals brings, so the crystal may be unstable against one.", "The values with spin–orbit coupling rest on a further run, with no atom moved and the spins started along c. All the others leave it out. In our tests on six compounds, our DFT code and VASP differed by 0.01 eV per atom on average in the coupling's effect on the formation energy.", "The hull is built from a list of measured and predicted phases of these elements, in the same method. Most of those were relaxed by a learned potential and then loosely by DFT, which in a few left the potential's cell as it was.", "In our tests the cohesive energies of 22 transition metals missed by 0.4 eV per atom on average, and a compound carries its elements' errors in proportion.", "The states at the Fermi level are averaged over about 0.1 eV.", "A label such as Al1 counts that element's sites, in the structure's order.", "The formation energy is relative to ω-Ti (lower in r²SCAN than its usual form), fcc Pt, fcc Au and fcc Al.", "Our list of phases has no other structure of this formula, so none was compared.", "r²SCAN can give a metal moments that are too large, or that the real one lacks, and can choose the wrong order."], "structure": {"cell": {"a": 4.394, "c": 5.697}, "sites": [["Ti", "2g", 0, 0, 0.2403], ["Pt", "1c", "1/3", "2/3", 0], ["Au", "1f", "2/3", "1/3", 0.5], ["Al", "1d", "1/3", "2/3", 0.5], ["Al", "1e", "2/3", "1/3", 0]], "relaxed_in": "r²SCAN", "before_relaxation": {"source": "a calculated one from the Open Quantum Materials Database", "space_group": "P-6m2", "cell": {"a": 4.46, "c": 5.522}, "sites": [["Ti", "2g", 0, 0, 0.2425], ["Pt", "1c", "1/3", "2/3", 0], ["Au", "1f", "2/3", "1/3", 0.5], ["Al", "1d", "1/3", "2/3", 0.5], ["Al", "1e", "2/3", "1/3", 0]]}}, "values": {"formation_energy_eV_per_atom": -0.774, "energy_above_hull_meV_per_atom": 0, "cohesive_energy_eV_per_atom": 5.05, "band_gap_eV": 0.0, "states_at_fermi_level_per_eV_per_atom": 0.43, "unenhanced_sommerfeld_coefficient_mJ_per_K2_per_mol_of_atoms": 1.01, "density_g_per_cm3": 9.44, "volume_Å3_per_atom": 15.88, "magnetic_order": "ferromagnetic", "kind_of_order_is_decided_in_this_method": true, "net_moment_μB_per_formula_unit": 1.7, "formation_energy_with_spin_orbit_eV_per_atom": -0.788, "band_gap_with_spin_orbit_eV": 0.0, "states_at_fermi_level_with_spin_orbit_per_eV_per_atom": 0.43, "dimensions_of_bonding": 3, "is_polar": false, "nearest_neighbours_Å": {"Au–Al": 2.54, "Pt–Al": 2.54, "Ti–Ti": 2.74}, "neighbours": {"Ti": "2 Ti at 2.74 and 2.96 Å, 3 Pt at 2.88 Å, 6 Al (3 at 2.88 and 3 at 2.94 Å) and 3 Au at 2.94 Å", "Pt": "5 Al (3 at 2.54 and 2 at 2.85 Å) and 6 Ti at 2.88 Å", "Au": "5 Al (3 at 2.54 and 2 at 2.85 Å) and 6 Ti at 2.94 Å", "Al1": "3 Au at 2.54 Å, 2 Pt at 2.85 Å and 6 Ti at 2.94 Å", "Al2": "3 Pt at 2.54 Å, 2 Au at 2.85 Å and 6 Ti at 2.88 Å"}, "shortest_distances_of_other_pairs_Å": {"Pt–Au": 3.81, "Al–Al": 3.81}, "lowest_mixture_of_other_formulas": [{"formula": "TiAuAl", "space_group": "P6_3/mmc", "share_of_atoms": 0.5, "formation_energy_eV_per_atom": -0.555, "structure_is_from": "the Materials Project"}, {"formula": "TiPtAl", "space_group": "P-62c", "share_of_atoms": 0.5, "formation_energy_eV_per_atom": -0.994, "structure_is_by_analogy": true}], "energy_above_that_mixture_meV_per_atom": 0}, "run_times": {"relaxation_and_ground_state": ["The learned potential PET-MAD, first guess at the structure, which DFT may not use (6 atoms): 10 s on 4 vCPUs (Intel Xeon).", "Our DFT code, r²SCAN single point, 12 runs: from 7 s (6 atoms, 100 k-points, spin-polarised) to 40 s (12 atoms, 324 k-points, spin-polarised, light settings) on 4 vCPUs (AMD EPYC), summing to 3.6 min.", "Our DFT code, r²SCAN single point, 5 runs (12 atoms, spin-polarised): from 17 s (432 k-points, light settings) to 52 s (864 k-points) on 16 vCPUs (AMD EPYC), summing to 2.4 min.", "Our DFT code, r²SCAN relaxation, 4 runs (spin-polarised): from 15 s (6 atoms, 567 k-points, 6 steps) to 52 s (12 atoms, 864 k-points, 5 steps) on 16 vCPUs (AMD EPYC), summing to 2.2 min.", "Our DFT code, r²SCAN relaxation, 2 runs (6 atoms): 14 s (567 k-points, 6 steps) and 20 s (1,089 k-points, 5 steps) on 4 vCPUs (AMD EPYC).", "Our DFT code, r²SCAN single point (12 atoms, 350 k-points, spin-polarised, light settings): 28 s on 16 vCPUs (AMD EPYC).", "Our DFT code, r²SCAN relaxation (12 atoms, 210 k-points, spin-polarised, 6 steps): 2.0 min on 16 vCPUs (AMD EPYC).", "Our DFT code, r²SCAN single point with band energies (6 atoms, 12×12×12 k-mesh, bands at 201 k-points, spin-polarised): 20 s on 16 vCPUs (AMD EPYC).", "Our DFT code, r²SCAN single point with density of states (6 atoms, 245 k-points, 1,960-point k-mesh for the density of states, spin-polarised): 17 s on 4 vCPUs (AMD EPYC).", "Our DFT code, r²SCAN+SOC single point with density of states (6 atoms, 245 k-points, 1,960-point k-mesh for the density of states): 20 s on 16 vCPUs (AMD EPYC).", "Together these used 2.4 vCPU-hours."]}}